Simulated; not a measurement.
{"formula": "Ge4Te3Se", "space_group": "R3m", "property": "surface energy and band edges", "of": {"face": "(1 0 -1 1)", "terminations": ["2 Te, with Ge at 0.19 Å beneath it as cut", "2 Ge, with TeSe at 0.17 Å beneath it as cut"]}, "method": {"name": "r²SCAN+rVV10 on a slab", "program": "dft"}, "notes": ["The cut breaks 8.5 Ge–Te (2.84 to 3.19 Å) bonds per nm², for the two new faces together.", "The slab's two sides differ, so its energy and stress are their means, and any pair of numbers is in the order of the terminations.", "The slab is bare and stoichiometric. A learned potential (PET-OMat) chose its cut.", "The values leave out spin–orbit coupling.", "The remaining notes are on the crystal's structure and ground state.", "The ground state's two gaps alone don't show whether spin–orbit coupling has inverted the bands."], "caution": "Some of these results are doubtful; see the notes after them.", "structure": {"cell": {"a": 8.236, "c": 10.785}, "sites": [["Ge", "3a", 0, 0, 0], ["Ge", "9b", 0.1575, 0.8425, 0.3335], ["Te", "9b", 0.1664, 0.8336, 0.802], ["Se", "3a", 0, 0, 0.4559]], "relaxed_in": "r²SCAN+rVV10", "starting_structure": "an ordered model of a disordered alloy, made by putting other elements into a structure from the Materials Project or the Crystallography Open Database and relaxing it with the learned potential PET-OMat", "slab": {"atoms": 32, "thickness_A": 23.8, "surface_cell": {"a": 5.96, "b": 5.96, "gamma": 92.6}}}, "values": {"mean_surface_energy_J_per_m2": null, "ionisation_energy_eV": null, "electron_affinity_eV": null}, "ground_state": {"method": "r²SCAN+rVV10", "program": "dft", "energy_above_hull_meV_per_atom": 47, "magnetic_order": "none"}, "notes_on_the_results": {"notes": ["As cut, the slab seems to have an electric field inside, from a polar cut or from charge that passes between its sides, and it wasn't relaxed. Another termination of this face needn't have one. Such a field tilts a slab's levels, and makes its energy depend on its thickness. So its figures are unreliable, and none is given as a value.", "The remaining notes are on the crystal's structure and ground state.", "In r²SCAN+rVV10, a gap as narrow as this crystal's is often half the real one, or less."], "on_the_method": {"known_error": "None applies, since it gives no value."}}, "run_times": {"this_property": ["The learned potential PET-OMat, first guess at the structure, which DFT may not use (8 atoms): 7 s on 4 vCPUs (Intel Xeon).", "The learned potential PET-OMat, screening and relaxations of candidate slabs, 5 runs (at most 128 atoms): from 37 s (1 face) to 2.8 min (12 faces) on 16 vCPUs, summing to 6.0 min.", "r²SCAN+rVV10 single point, 26 runs: from 9 s (16 atoms, 96 k-points) to 7.2 min (112 atoms, 24 k-points, cell with vacuum) on 16 vCPUs (AMD EPYC), summing to 34 min.", "r²SCAN+rVV10 single point, 5 runs: from 18 s (8 atoms, 150 k-points) to 31 s (24 atoms, 6 k-points, cell with vacuum) on 4 vCPUs (AMD EPYC), summing to 1.9 min.", "r²SCAN+rVV10 relaxation in a fixed cell, 4 runs (cell with vacuum): from 41 s (24 atoms, 12 k-points, 6 steps) to 5.4 min (112 atoms, 6 k-points, 6 steps) on 16 vCPUs (AMD EPYC), summing to 10 min.", "r²SCAN+rVV10 single point with band energies, 2 runs (cell with vacuum): 1.9 min (40 atoms, 20 k-points, bands at 29 k-points) and 7.0 min (112 atoms, 6 k-points, bands at 14 k-points) on 16 vCPUs (AMD EPYC).", "r²SCAN+rVV10 single point with band energies, 2 runs (8 atoms, bands at 1 k-point): 8 s (108 k-points) and 9 s (80 k-points) on 4 vCPUs (AMD EPYC).", "HSE06 single point with band energies (8 atoms, 80 k-points, bands at 4 k-points): 32 s on 16 vCPUs (AMD EPYC).", "HSE06 single point (24 atoms, 6 k-points, cell with vacuum): 9.0 min on 16 vCPUs (AMD EPYC).", "HSE06 single point (80 atoms, 2 k-points, cell with vacuum): 37 min on 32 vCPUs (Intel Xeon).", "Together these used 38 vCPU-hours.", "These runs were for 8 cuts of its faces together."]}}